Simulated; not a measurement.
{"formula": "LaCoTeO6", "space_group": "P312", "property": "barrier to an ion's migration", "of": {"ion": "La", "charge": 3, "mechanism": "vacancy", "path": "the easiest"}, "method": {"name": "HSE06 in a supercell, on paths from nudged elastic bands in the learned potential PET-MAD", "program": "The DFT code, with UPET 0.3.1 and ASE 3.30 for the paths", "known_error": "In our tests on 21 barriers of charged defects in insulators, nearly all of them vacancies, HSE06 missed the measured one by 0.16 eV on average and was too low in 17, where r²SCAN missed by 0.13 eV; none of those had a charge of over 2, for which supercells err more."}, "notes": ["The barrier is the least energy, above the lowest form of one isolated vacancy, at which the hops that were found join into an endless path. The energy to make the vacancy, its binding to other defects, and zero-point motion are left out.", "The potential's own figures and the size corrections come from structures that the learned potential PET-MAD relaxed and DFT didn't. The potential was trained on r²SCAN, and has no notion of charge.", "Each energy has its own size correction, for the strain between the defect and its periodic copies, which the potential finds in a cell of 324 atoms. By a sum over point charges, the charge's interaction with its copies makes the barrier too high by about 6.0 eV divided by the static permittivity, which wasn't calculated.", "HSE06 samples the supercell's whole zone with one special k-point.", "Fixed settings of the search for hops, unless a run says otherwise: BFGS relaxes the defect's forms to 0.015 eV/Å or for 150 steps, whichever comes first. Each hop is first relaxed halfway along, in up to 5 of the roomiest ways past the atoms in between. Only hops that may bear on a barrier, and a few more, get a band, by one of those ways. Another way gets one only if its middle lies below that band's top, so a lower way can be missed. A band starts with 5 to 9 images between its ends, and has springs of 1 eV/Å² and the improved tangent. FIRE moves it to 0.3 eV/Å or for 25 steps, and then, with its top image climbing and looser limits for the others, to 0.04 eV/Å or for 80 steps. A band that passes a resting place is split there. A top image that hasn't settled is then moved on its own, by BFGS. A hop is given up if its ends relax to other places, if over 0.12 eV/Å is left on its top image, or if an atom jumps over 2.2 Å between images. In a larger cell BFGS relaxes each form and saddle to 0.01 eV/Å or for 110 steps, with a saddle kept from moving along its unstable mode, or along its band if none is found. It counts as lost there if its fastest atom's distance to one of its 4 nearest neighbours changes by over 0.3 Å. Any band still running 120 minutes into the search is stopped, and so is any relaxation at 180 minutes.", "Fixed settings of the denser bands in PET-MAD: up to 12 hops that still have no saddle, and may decide the easiest path or the barrier that was asked for, get such bands from two starts, and keep the lower. Those have 7 to 35 images between their ends, whatever number the run has set, and springs of 5 eV/Å². FIRE moves them whole for up to 250 steps, and only then do their top images climb, by BFGS. They are given up 220 minutes into the search, and in this potential the search's other two limits on time are 180 minutes longer than usual.", "Fixed settings of DFT's correction of a hop: it takes up to 10 quasi-Newton steps, which start from the potential's force constants and move no atom over 0.2 Å. They end once the next is predicted to change the energy by under 0.02 eV, or 0.06 after the last that is allowed, and that change is added. A saddle whose first forces reach 0.15 eV/Å (rms) is also tested by a step off it, if any step is left. HSE06 takes its own such steps after the semilocal functional's, from that one's geometry and force constants wherever it has settled the cell.", "The values leave out spin–orbit coupling.", "The remaining notes are on the crystal's structure and ground state.", "In a compound of low-spin Fe, Co or Ni without moments, the gap in r²SCAN+U can be too wide as well as too narrow."], "caution": "Some of these results are doubtful; see the notes after them.", "structure": {"cell": {"a": 5.055, "c": 5.265}, "sites": [["La", "1a", 0, 0, 0], ["Co", "1d", "1/3", "2/3", 0.5], ["Te", "1f", "2/3", "1/3", 0.5], ["O", "6l", 0.0017, 0.3734, 0.7042]], "relaxed_in": "r²SCAN+U (U = 2.3 eV on Co)", "starting_structure": "a calculated one from the Alexandria database"}, "values": {"barrier_eV": 2.55, "path_crosses_the_crystal": "in the ab plane", "hops_calculated_in_DFT": [{"between": "two La sites", "length_Å": 5.05, "direction": "along a", "saddle_above_the_lowest_form_eV": 2.55}], "neighbours_of_the_moving_ion": {"at_the_limiting_saddle": "3 O at 2.18 to 2.31 Å, 3 more O at 2.60 to 2.82 Å and 2 Co at 3.00 to 3.04 Å", "nearest_other_atom_there": "O at 3.12 Å", "nearest_O_there_had_they_not_moved": "1.69 to 2.08 Å", "nearest_O_when_it_is_on_its_lattice_site": "6 at 2.44 Å"}, "size_correction_in_the_barrier_eV": -0.4, "by_the_learned_potential_alone": {"barrier_eV": 2.32, "energies_along_the_limiting_hop_without_size_correction_eV": [0.0, 0.41, 1.53, 2.42, 2.71, 2.61, 2.72, 2.41, 1.48, 0.36, 0.0], "limiting_hop_bows_by_Å": 0.8}}, "ground_state": {"method": "r²SCAN+U", "program": "dft", "energy_above_hull_meV_per_atom": 0, "magnetic_order": "none"}, "notes_on_the_results": {"notes": ["The supercell has 54 atoms and repeats every 8.8 Å, with the crystal's lattice held. The vacancy is made by removing La³⁺, against a uniform background charge, so no polaron goes with it. A real vacancy may take a lower charge than that. The lattice is r²SCAN+U's, and HSE06's own could give another barrier. The potential has no notion of charge, so its own energies may be those of another charge.", "In the potential, and before any correction for the cell's size, the limiting hop has a resting place on the way, 0.11 eV below the saddle.", "For comparison, r²SCAN+U by the DFT code puts the limiting saddle 2.56 eV above the same form of the vacancy, with the same correction for the cell's size, where HSE06 has 2.55.", "The cells have no spin, as the ground state has none, though HSE06 might favour one on Co, above all beside the vacancy.", "On the vacancy as r²SCAN+U had relaxed it, HSE06 found forces of 0.26 eV/Å (rms), and took 1 step, which moved atoms by up to 0.03 Å. On the saddle as r²SCAN+U had relaxed it, HSE06 found forces of 0.25 eV/Å (rms), and took 1 step, which moved atoms by up to 0.06 Å.", "In the supercell the potential has 2.72 eV for the saddle that limits its own easiest path, and on the same structures, with no atom moved, a second potential, PET-OMat, has 2.57 eV.", "The search follows a limited number of forms and hops, and can miss a lower path. Of 2 candidate hops, 1 was followed to a saddle."]}, "run_times": {"this_property": ["HSE06 single point, 6 runs: from 6 s (9 atoms, 3×3×3 k-mesh) to 32 s (53 atoms, 1 k-point, charged cell) on 16 vCPUs (AMD EPYC), summing to 2.2 min.", "r²SCAN+U single point, 7 runs: from 5 s (9 atoms, 3×3×3 k-mesh) to 16 s (53 atoms, 1 k-point, charged cell) on 4 vCPUs, summing to 97 s.", "The learned potential PET-MAD, relaxations and nudged elastic bands for a vacancy's hops, then single points of the smaller cell in PET-OMat (53 atoms, at least 1 path, minima and saddles relaxed again with 323 atoms): 3.5 min on 16 vCPUs (AMD EPYC).", "The learned potential PET-MAD, finite-difference Hessian to precondition DFT's steps, 2 runs (53 atoms): 42 to 45 s each on 4 vCPUs (AMD EPYC).", "Together these used 1.7 vCPU-hours."]}}